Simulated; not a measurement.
{"formula": "KNa2RhF8", "space_group": "P2/m", "property": "magnetic ground state among collinear orders", "method": {"name": "r²SCAN", "program": "dft", "known_error": "On oxides and halides that come out as metals without a U in our tests, it told rightly whether a magnet has a net moment or is an antiferromagnet in 25 of 44, and gave moments to 32 of 38 that have no magnetic order. Its competing phases and elements may have used any of our builds. Put on one zero, their energies agreed within 0.13 meV per atom in nine of ten, but about one magnetic run in fifty ended in another state."}, "notes": ["The moments are spins alone, and a site's is that within a sphere whose radius is about 0.4 of its atom's shortest bond. That holds only a third to three quarters of a 4d or 5d ion's spin.", "A label such as F1 counts that element's sites, in the structure's order.", "Without a U, r²SCAN can turn an insulating oxide or halide with moments into a metal.", "r²SCAN can give a metal moments that are too large, or that the real one lacks, and can choose the wrong order."], "caution": "Some of these results are doubtful; see the notes after them.", "structure": {"cell": {"a": 4.837, "b": 7.531, "c": 4.84, "beta": 92.34}, "sites": [["K", "1a", 0, 0, 0], ["Na", "2l", 0.5, 0.2584, 0.5], ["Rh", "1b", 0, 0.5, 0], ["F", "2m", 0.4885, 0, 0.2607], ["F", "2n", 0.3223, 0.5, 0.2338], ["F", "4o", 0.1419, 0.3161, 0.7753]], "relaxed_in": "r²SCAN", "starting_structure": "a calculated one from the Alexandria database"}, "values": {"magnetic_order": "ferromagnetic", "kind_of_order_is_decided_in_this_method": true, "net_moment_μB_per_formula_unit": 0.61, "magnetisation_T": 0.041, "site_moments_μB": {"Rh": 0.72, "F1": -0.36, "F2": 0.08, "F3": 0.05}, "spin_polarisation_at_fermi_level_percent": -79, "list_of_orders": [{"order": "parallel spins", "energy_meV_per_magnetic_atom": 0}, {"order": "spins opposed in half of the Rh–Rh pairs at 4.84 Å, none at 6.70 Å and none at 7.53 Å", "energy_meV_per_magnetic_atom": 62}, {"order": "spins opposed in all of the Rh–Rh pairs at 4.84 Å, none at 6.70 Å and none at 7.53 Å", "energy_meV_per_magnetic_atom": 129}, {"order": "spins opposed in none of the Rh–Rh pairs at 4.84 Å, none at 6.70 Å and all at 7.53 Å", "energy_meV_per_magnetic_atom": 173}]}, "ground_state": {"method": "r²SCAN", "program": "dft", "energy_above_hull_meV_per_atom": 72}, "notes_on_the_results": {"notes": ["By their coarse meshes of k-points, the list's energies can be several meV off.", "The polarisation is averaged over about 0.1 eV, and is negative since it favours the minority spin.", "This is the lowest state found from ten collinear starts. The list's distances and energies, per Rh, are from rougher runs with fewer k-points, on the structure relaxed from parallel spins. With the two compared states relaxed and with the full k-points, the best other state lies 6.6 meV per Rh higher. The best other state turns over less often than the simplest orders do, as with two layers up and two down, or unevenly, as with one spin in four. Against parallel spins, the lowest of the simplest lies at +72 meV per Rh with the full k-points. The list leaves out further states, from +174 up.", "The best other state, which lay at +62 meV per Rh in the rougher runs, has relaxed into a structure that differs from the ground state's by a strain of up to 3.0% and shifts of up to 0.27 Å. A start with parallel spins that is relaxed from there reaches no clearly lower form.", "It isn't a half-metal: the minority spin has a gap of 0.20 eV, but the Fermi level lies 0.10 eV below it.", "The ground state leaves out spin–orbit coupling, which is strong on Rh, and can change or remove the moments, and with them the order and any gap."]}}